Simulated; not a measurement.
{"formula": "Tl4La3NpS8", "space_group": "R-3m", "property": "magnetic ground state among collinear orders", "method": {"name": "r²SCAN+rVV10", "program": "dft", "known_error": "On compounds of Ce, Yb and the actinides in our tests, it told rightly whether a magnet has a net moment or is an antiferromagnet in 29 of 41, and gave moments to 30 of 43 that have no magnetic order."}, "notes": ["The moments are spins alone, and a site's is that within a sphere whose radius is about 0.4 of its atom's shortest bond.", "The values with spin–orbit coupling rest on a further run, with no atom moved and the spins started along c. All the others leave it out. A small change in an actinide's spin doesn't show that the coupling matters little.", "A partly filled 5f shell has several states in r²SCAN, and a calculation can end in one that is up to 0.1 eV per atom above the lowest, with another gap and another ranking of the magnetic orders.", "The moments on neptunium are the spins alone, without the orbital moment, which opposes the spin and is usually as large or larger. The real moments on neptunium, and their order, may be quite different, or they may vanish.", "r²SCAN puts the filled 5f levels of neptunium too high and the empty ones too low, so the real gap may be much wider than r²SCAN's.", "With spin–orbit coupling a gap in r²SCAN+rVV10 is usually too narrow, so it needn't be nearer the real one than the gap without."], "caution": "Some of these results are doubtful; see the notes after them.", "values": {"magnetic_order": "antiferromagnetic", "kind_of_order_is_decided_in_this_method": true, "net_moment_μB_per_formula_unit": 0.0, "site_moments_μB": {"Np": [3.62, -3.62]}, "with_spin_orbit": {"sizes_of_spin_moments_μB": {"Np": 3.47}}, "without_it_on_the_same_k_points": {"sizes_of_spin_moments_μB": {"Np": 3.62}}, "list_of_orders": [{"order": "the ground state's order (spins opposed in 2/3 of the Np–Np pairs at 8.44 Å and 1/3 at 8.83 Å)", "energy_meV_per_magnetic_atom": -1.3}, {"order": "spins opposed in 2/3 of the Np–Np pairs at 8.44 Å and 2/3 at 8.83 Å", "energy_meV_per_magnetic_atom": -1.1}, {"order": "spins opposed in none of the Np–Np pairs at 8.44 Å and all at 8.83 Å", "energy_meV_per_magnetic_atom": 0.0}, {"order": "parallel spins", "energy_meV_per_magnetic_atom": 0}]}, "structure": {"cell": {"a": 8.442, "c": 22.092}, "sites": [["Tl", "3a", 0, 0, 0], ["Tl", "9e", 0.5, 0, 0], ["La", "9d", 0.5, 0, 0.5], ["Np", "3b", 0, 0, 0.5], ["S", "6c", 0, 0, 0.2364], ["S", "18h", 0.1634, 0.8366, 0.5687]], "relaxed_in": "r²SCAN+rVV10", "starting_structure": "a calculated one from the Alexandria database"}, "ground_state": {"method": "r²SCAN+rVV10", "program": "dft", "energy_above_hull_meV_per_atom": 13}, "notes_on_the_results": {"notes": ["By their coarse meshes of k-points, the list's energies can be several meV off.", "Spins are opposed in 2/3 of the Np–Np pairs at 8.44 Å and in 1/3 at 8.83 Å. The spins form alternating (101) layers, 6.9 Å apart. With its spins parallel, the net moment is 4.00 μB per formula unit, which counts the spin outside the spheres too. The spins lie 8.4 Å or more apart and hardly couple, so they would be paramagnetic at all but the lowest temperatures.", "This is the lowest state found from four collinear starts. The list's distances and energies, per Np, are from rougher runs with fewer k-points, on the structure relaxed from parallel spins. With the full k-points, and relaxed only where that promised a gain, this state lies 1.2 meV per Np below parallel spins. Relaxing this order promised next to no gain, so its structure is the one to which the parallel start relaxed.", "The ground state's band edges weren't searched for again with spin–orbit coupling, so its gap with that may be too wide."]}}